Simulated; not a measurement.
{"formula": "Ba2Mg4GaSi3", "space_group": "P-4m2", "property": "Bader charges", "method": {"name": "r²SCAN, with Bader's analysis of the density", "program": "our DFT code", "known_error": "In our tests on over 100 crystals, our DFT code's and VASP's mean charges of an element differed by 0.01 e in the median, and by about 0.3 e at most, in perchlorates, where our DFT code's match a calculation with all the electrons."}, "notes": ["Sites are numbered by element in the order of the structure's list, and are given only where an element's atoms differ by 0.05 e or more.", "A Bader charge is not an oxidation state: in a salt it's usually smaller, and in an alloy it also counts how the atoms share the space.", "Our own script averages the atoms' charges, and gives any maximum of the density on a bond between two like atoms of a non-metal or metalloid to those atoms.", "Electrons between the atoms, as in an electride, count as an atom's unless the density has a maximum there."], "structure": {"cell": {"a": 4.632, "c": 11.448}, "sites": [["Ba", "2g", 0, 0.5, 0.2495], ["Mg", "1a", 0, 0, 0], ["Mg", "1b", 0.5, 0.5, 0], ["Mg", "2g", 0, 0.5, 0.6309], ["Ga", "1c", 0.5, 0.5, 0.5], ["Si", "1d", 0, 0, 0.5], ["Si", "2g", 0, 0.5, 0.8669]], "relaxed_in": "r²SCAN", "starting_structure": "a calculated one from the Alexandria database"}, "values": {"mean_charges_e": {"Ba": 1.19, "Mg": 1.48, "Ga": -1.22, "Si": -2.36}, "charges_of_unlike_sites_e": {"Mg1": 1.51, "Mg2": 1.5, "Mg3": 1.45, "Si1": -1.77, "Si2": -2.65}, "mean_basin_volumes_Å3": {"Ba": 28.1, "Mg": 7.6, "Ga": 32.5, "Si": 42.2}}, "ground_state": {"method": "r²SCAN", "program": "our DFT code", "energy_above_hull_meV_per_atom": 55, "magnetic_order": "none"}, "run_times": {"this_property": ["Our DFT code, r²SCAN single point with Bader charges (10 atoms, 384 k-points): 59 s on 4 vCPUs (Intel Xeon)."]}}